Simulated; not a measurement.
{"material": "amorphous Al₆₀P₂₈B₁₂ oxide", "family": "silicate glasses and oxynitrides", "design": {"base": "Al", "second": "P", "second_percent": 28, "third": "B", "third_percent": 12, "fourth": null, "fourth_percent": 0, "nitrogen": 0}, "nominal_atomic_percent": {"Al": 21.58, "B": 4.32, "O": 64.03, "P": 10.07}, "method": "The learned potential PET-MAD-S 1.6 cooled 6 melts of about 100 atoms (starting temperature 4000 to 4400 K) at 110 to 120 K/ps, with its pressure corrected to DFT's, to 45% of their starting temperature, and then to 300 K in a few ps. r²SCAN+rVV10 then relaxed each glass's atoms and volume at 0 K. Springs kept the hot anions from pairing. So fast a quench leaves more disorder than a real glass has, and the composition may really crystallise or unmix. VASP then calculated the cells in r²SCAN+rVV10 at one k-point, without spin. A cell counts as relaxed if no force is over 0.15 eV/Å. A learned potential proposes how the ions follow a strain or a field, and directions in which it slides are pinned. That can leave one cell's modulus a fifth too high. The moduli are Voigt's averages, an upper bound. Neighbours are counted within 1.32 times the cation's usual distance to its three nearest anions, and their means are over the cations. The mean bond length averages each kind of bond's median. The formation energy is from the elements' crystals and molecules, whose runs had their own cutoff and k-meshes, with no correction. The electrons' responses are plain r²SCAN's. The spectrum is of independent electrons on a finer mesh, with the empty bands raised by HSE06's shift. Tauc's line is fitted where α is 30,000 to 200,000 per cm, and no gap is given where it ends well below the cells' lowest transitions. The index is at 633 nm, from ε∞ in a finite field, with that spectrum's dispersion.", "check_against_measurements": {"summary": "Against measurements on dense films and bulk glasses of oxides and oxynitrides, this method's mean error, and its root-mean-square error in a change, were: density 1% low and 5% (45 cases); Young's modulus 18% low and 21% (29 cases); index 1% high and 3% (34 cases); dielectric constant κ 3% low and 37% (76 cases); Tauc gap 13% low and 23% (31 cases, and 1 with no value). Over amorphous materials of all sorts, they were 1% high and 2% for 50 bond lengths, and 1% high and 13% for 53 coordination numbers. No formation energy or thermal conductivity was compared.", "properties": {"density": {"bar": "met", "least_change_taken_as_resolved": "12%"}, "Young's modulus": {"bar": "missed, with an error in a change of 21% (23% among films), against a bar of 11% and 64% for predicting no change", "least_change_taken_as_resolved": "26%"}, "refractive index": {"bar": "missed, with an error in a change of 4.1% among films, against a bar of 3.5% and 19% for predicting no change", "least_change_taken_as_resolved": "7%"}, "dielectric constant κ": {"bar": "missed, with an error in a change of 37% (45% among films), against a bar of 15% and 90% for predicting no change", "least_change_taken_as_resolved": "57%"}, "Tauc gap": {"bar": "missed, with an error in a change of 23%, against a bar of 9% and 39% for predicting no change", "least_change_taken_as_resolved": "26%"}, "mean bond length": {"bar": "missed, with an error in a change of 2.7% among films, against a bar of 2% and 22% for predicting no change", "least_change_taken_as_resolved": "4%"}, "mean coordination number": {"bar": "missed, with an error in a change of 13% (15% among films), against a bar of 10% and 69% for predicting no change", "least_change_taken_as_resolved": "17%"}}}, "density_g_per_cm3": {"mean": 2.689, "standard_error": 0.041, "cells": 6}, "youngs_modulus_gpa": {"mean": 95.999, "standard_error": 3.476, "cells": 6}, "refractive_index": {"mean": 1.568, "standard_error": 0.006, "cells": 4}, "static_dielectric_constant": {"mean": 5.699, "standard_error": 0.217, "cells": 4}, "tauc_gap_ev": {"mean": 6.862, "standard_error": 0.049, "cells": 4}, "mean_coordination": {"mean": 4.167, "standard_error": 0.028, "cells": 6}, "mean_bond_length_angstrom": {"mean": 1.686, "standard_error": 0.004, "cells": 6}, "formation_energy_ev_per_atom": {"mean": -2.894, "standard_error": 0.009, "cells": 6}, "reuss_lower_bound_on_youngs_modulus_gpa": 84.716, "neighbours": {"Al": {"O": {"number": 4.477, "median_distance_angstrom": 1.792}}, "B": {"O": {"number": 3.0, "median_distance_angstrom": 1.385}}, "O": {"Al": {"number": 1.516, "median_distance_angstrom": 1.792}, "B": {"number": 0.203, "median_distance_angstrom": 1.385}, "P": {"number": 0.625, "median_distance_angstrom": 1.526}}, "P": {"O": {"number": 4.0, "median_distance_angstrom": 1.526}}}, "spectrum": {"note": "Near and below the gap it includes the defect states that so fast a quench leaves.", "photon_energy_ev": [5.9, 6.4, 6.9, 7.4, 7.9, 8.4, 8.9, 9.4, 9.9], "epsilon_2": [0.001, 0.009, 0.031, 0.09, 0.18, 0.35, 0.576, 0.856, 1.229]}, "notes_on_the_results": {"remarks": ["HSE06's highest filled and lowest empty levels at Γ, which may be a defect's, lie 5.48, 5.95, 6.18, 6.42 eV apart in the cells. It puts the six levels on each side of the gap 1.16 eV further apart, on average, than r²SCAN does.", "Tauc's line is fitted to the cells' mean r²SCAN spectrum of independent electrons, raised by that much, where α is 30,000 to 200,000 cm⁻¹. α first reaches 10,000 cm⁻¹ at 7.20 eV and 100,000 cm⁻¹ at 8.60 eV.", "The cells' own indices are 1.561, 1.582, 1.556, 1.572, and those cells' mean density is 2.717 g/cm³."]}, "run_times": ["melt and quench on the learned potential PET-MAD-S 1.6 (with VASP's single points, to correct its pressure), 6 runs (100 atoms): 6,182 to 11,534 s each on 4 vCPUs (AMD EPYC).", "r²SCAN+rVV10 relaxation in VASP, 6 runs (100 atoms): 231 to 544 s each on 16 vCPUs (AMD EPYC, Intel Xeon).", "r²SCAN response to a field in VASP, 4 runs (100 atoms): 607 to 1,671 s each on 16 vCPUs (AMD EPYC, Intel Xeon).", "r²SCAN+rVV10 force constants in VASP, 4 runs (100 atoms): 357 to 734 s each on 16 vCPUs (AMD EPYC, Intel Xeon).", "r²SCAN+rVV10 elastic constants in VASP, 6 runs (100 atoms): 595 to 1,905 s each on 16 vCPUs (AMD EPYC, Intel Xeon).", "HSE06 levels in VASP, 4 runs (100 atoms): 99 to 149 s each on 16 vCPUs (AMD EPYC, Intel Xeon).", "r²SCAN optical spectrum in VASP, 4 runs (100 atoms): 393 to 550 s each on 16 vCPUs (AMD EPYC, Intel Xeon)."]}